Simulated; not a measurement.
{"material": "amorphous SiO₂/largely crystalline HfO₂ with an oxide layer of Y, at 3.6×10¹⁴ cations/cm²", "family": "thinner and thicker dipole layers between amorphous silica and largely crystalline hafnia", "design": {"dopant": "Y", "codopant": null, "share": 50, "cations": 4}, "added_cations_1e14_per_cm2": {"Y": 3.63}, "method": "Learned potentials made this structure. NEP89 quenched the two films, and PET-MAD relaxed them, and then, with every mass set to 25 u, melted the middle of the stack at 5000 K, held it at 3200 K for 4.5 ps, cooled it to 1400 K in 9 ps and then to 100 K, and relaxed it. r²SCAN at 500 eV (PAW, Γ point, dipole correction) then relaxed it for up to 12 steps, towards 0.12 eV/Å. Atoms tagged 0 stayed where the potentials put them, and those tagged 2 moved as one body. The undoped stacks' and crystalline oxides' values were calculated beforehand in the DFT code, with the same PAW files. A threshold shift is the vacuum step of a blank, which is the same stack with a layer of HfO₂, less this stack's. The blank's layer has as many cations as this one. What HSE06 adds to the blank is taken from a blank with eight. No cell was tested for whether bonds still join the silica to the hafnia.", "check_against_measurements": "At this dose the method failed its check. With La, Al and Y, mean shifts from the blank were 0.165 V off, where predicting no shift gives 0.166, though the three came out in the measured order. From the stack with no layer, which wasn't the check's zero, they were 0.05 V off. The measured values were interpolated or scaled from other doses, and the other elements and quantities are unchecked at this one. Measured with Y alone, in other stacks: −0.14 V for 0.1 nm of its oxide, and −0.22 V for 0.7 nm (Zheng et al., IEEE Transactions on Electron Devices, 2022).", "limits": "There is no silicon channel, gate metal or fixed charge, and the layer was put at the interface by hand. The potentials have no explicit long-range electrostatics. PET-MAD's energies favour large dipoles more than r²SCAN's do, so it probably exaggerates differences between layers. The slab's free faces can set its gap. The melt's height is fixed by an assumed volume for each oxide, which the added thickness mostly repeats.", "note": "This is one small glass. Its step scatters from glass to glass by 0.6 to 1.2 V, depending on the layer, so only the mean of many is a prediction. A state's shares are as the DFT code divides it among the atoms, and another division would give other shares.", "zero_of_the_shifts": "The blank only adds HfO₂ to HfO₂, which should shift nothing, yet its vacuum step lies 0.21 ± 0.05 V from that of the stack with no layer, for an unknown cause. So the zero of these shifts is unsure by about that much, and those from the blank were mostly more negative than the measured ones. This layer's mean shift is negative from the blank and positive from the stack with no layer, so the calculation doesn't show which way it moves a threshold.", "threshold_shift_of_all_cells_V": {"mean": -0.165, "standard_error": 0.071, "cells": 128, "mean_from_the_stack_with_no_layer": 0.048}, "r2SCAN": {"vacuum_step_hafnia_less_silica_eV": -1.281, "slab_gap_eV": 4.523, "highest_filled_state_shares": {"O": 0.95, "Si": 0.01, "Hf": 0.02, "Y": 0.02}, "lowest_empty_state_shares": {"O": 0.4, "Si": 0.0, "Hf": 0.6, "Y": 0.0}, "threshold_shift_V": -0.425, "largest_force_left_eV_per_angstrom": 0.06, "dopants": {"Y": {"effective_coordination_number": 5.32, "oxygen_bond_angstrom": 2.262, "share_of_its_oxygens_on_Si": 0.43, "share_of_its_oxygens_on_Hf": 0.71}}, "Si_O_Si_bridges": 41, "oxygens_on_one_Si": 14, "O_O_bonds": 0}, "structure_from_the_learned_potentials": {"cell_angstrom": [10.5, 10.5, 28.0], "elements": "O O O O O Si Si O Si Si Si Si O O O O O O Si O O O Si O Si Si O Si Si O O O O O O Si O O O O Si O O O O Si Si Si O O O Si Si Si O O O O O O O Si O O O Si O O Si Si O O Hf Hf O Hf Hf O Hf O O O O O Hf O O O O Hf O O Hf Hf Hf Hf Hf O Hf O O Hf Hf O O O O O O O O Hf O O Hf O Hf O O O O O Hf O O Hf O O O O O Hf O O O O Hf O Hf O O O Hf O Y Y O O O Y O O O Y", "tags": "1110001010101101001111000100110001011100111010110101001111011100011100002121211222111211111221211111222121112222222222212111111221222111211212221111111111", "positions_angstrom": [[7.683, 0.323, 10.315], [1.162, 7.967, 9.542], [9.161, 8.898, 14.52], [3.056, 2.138, 5.367], [9.836, 2.84, 7.66], [6.588, 8.017, 8.617], [8.144, 7.659, 14.227], [6.633, 6.939, 7.412], [2.725, 8.253, 9.374], [5.746, 5.693, 6.924], [8.716, 3.914, 12.117], [9.728, 3.36, 6.106], [9.916, 9.602, 10.26], [3.882, 9.89, 13.01], [7.892, 8.933, 8.462], [1.487, 10.273, 11.843], [4.562, 0.267, 6.534], [6.863, 2.815, 7.6], [8.009, 6.778, 11.119], [2.096, 0.196, 15.301], [4.318, 3.021, 12.648], [6.783, 7.319, 10.12], [1.737, 2.535, 6.201], [1.404, 1.349, 7.277], [3.181, 6.99, 6.78], [0.394, 6.596, 9.865], [0.522, 5.616, 8.609], [4.098, 9.515, 7.401], [8.107, 1.211, 11.634], [2.073, 4.891, 13.177], [2.936, 9.624, 8.553], [5.341, 8.984, 8.29], [10.031, 4.957, 6.231], [9.664, 0.854, 12.05], [1.696, 6.51, 6.379], [0.228, 0.327, 10.95], [3.383, 8.693, 10.793], [1.255, 5.888, 11.022], [3.284, 7.019, 8.415], [5.412, 4.876, 8.286], [3.166, 10.102, 11.625], [0.574, 1.441, 9.808], [8.289, 3.536, 13.619], [1.871, 3.975, 6.969], [2.43, 3.453, 10.981], [6.883, 3.196, 6.005], [1.384, 4.457, 11.738], [1.143, 1.536, 15.324], [3.531, 8.483, 6.278], [0.248, 4.069, 17.069], [0.426, 2.668, 5.245], [1.908, 6.163, 14.296], [5.512, 3.273, 8.4], [0.095, 1.511, 8.232], [9.369, 6.905, 10.239], [6.609, 8.022, 14.584], [10.36, 3.939, 11.951], [8.094, 7.597, 12.516], [6.562, 4.777, 5.876], [3.609, 1.021, 10.939], [8.143, 2.741, 11.139], [8.692, 10.037, 9.278], [9.449, 0.382, 8.135], [4.343, 6.039, 6.2], [8.344, 2.953, 5.397], [3.887, 2.635, 11.117], [5.052, 2.97, 9.978], [7.939, 5.22, 11.538], [0.892, 5.282, 7.071], [4.426, 1.811, 6.158], [4.299, 2.592, 7.581], [5.72, 2.302, 5.31], [7.42, 1.819, 22.325], [0.378, 2.835, 18.663], [2.167, 0.675, 22.744], [0.233, 8.251, 18.596], [3.92, 1.826, 22.325], [4.018, 9.404, 17.098], [6.982, 2.434, 14.675], [2.164, 5.929, 22.752], [0.417, 3.079, 20.746], [9.167, 8.369, 22.694], [0.846, 5.878, 15.483], [0.503, 9.427, 17.012], [3.897, 2.799, 18.606], [5.672, 0.675, 22.748], [7.726, 2.1, 16.449], [8.88, 7.274, 17.866], [3.816, 1.4, 17.121], [7.581, 3.114, 18.477], [5.873, 1.814, 18.519], [0.415, 5.604, 20.938], [3.915, 7.079, 22.322], [2.278, 0.111, 17.475], [9.168, 9.736, 21.216], [3.67, 3.74, 14.437], [7.42, 8.453, 18.597], [5.582, 4.262, 18.961], [9.407, 5.652, 16.766], [7.63, 4.689, 17.115], [9.165, 5.927, 22.755], [0.417, 1.822, 22.325], [5.669, 9.74, 21.219], [2.156, 1.557, 18.992], [5.667, 5.931, 22.752], [2.185, 9.159, 19.019], [5.65, 9.581, 19.11], [2.168, 4.184, 19.014], [7.42, 0.354, 20.927], [5.667, 3.117, 22.699], [9.168, 3.114, 22.708], [2.166, 9.743, 21.216], [2.164, 8.37, 22.688], [0.416, 8.33, 20.735], [7.418, 7.076, 22.324], [0.416, 0.357, 20.93], [9.167, 4.486, 21.233], [7.427, 3.077, 20.746], [5.664, 8.371, 22.694], [0.695, 6.453, 18.018], [3.918, 8.331, 20.736], [3.464, 6.526, 17.728], [2.048, 5.224, 17.142], [0.812, 1.602, 16.938], [5.924, 7.165, 18.203], [5.572, 0.338, 17.201], [1.987, 2.769, 14.764], [7.422, 8.326, 20.738], [3.916, 5.603, 20.939], [9.159, 1.749, 18.559], [3.921, 0.357, 20.932], [5.667, 4.491, 21.23], [2.169, 3.116, 22.7], [5.782, 0.779, 15.205], [9.216, 4.24, 19.164], [3.674, 3.932, 16.879], [0.416, 7.078, 22.322], [5.588, 3.776, 15.06], [4.133, 8.128, 18.63], [9.166, 0.67, 22.746], [9.176, 9.502, 19.121], [7.419, 5.603, 20.938], [2.164, 4.49, 21.228], [3.919, 3.079, 20.743], [9.209, 0.385, 16.793], [0.689, 9.425, 14.106], [10.236, 1.011, 14.749], [1.74, 7.597, 13.678], [3.31, 5.678, 15.068], [5.475, 5.369, 17.014], [7.144, 0.986, 12.919], [8.657, 6.345, 15.029], [7.328, 9.755, 17.085], [5.857, 9.787, 13.702]]}, "structure_after_r2SCAN": {"cell_angstrom": [10.5, 10.5, 28.0], "elements": "O O O O O Si Si O Si Si Si Si O O O O O O Si O O O Si O Si Si O Si Si O O O O O O Si O O O O Si O O O O Si Si Si O O O Si Si Si O O O O O O O Si O O O Si O O Si Si O O Hf Hf O Hf Hf O Hf O O O O O Hf O O O O Hf O O Hf Hf Hf Hf Hf O Hf O O Hf Hf O O O O O O O O Hf O O Hf O Hf O O O O O Hf O O Hf O O O O O Hf O O O O Hf O Hf O O O Hf O Y Y O O O Y O O O Y", "tags": "1110001010101101001111000100110001011100111010110101001111011100011100002121211222111211111221211111222121112222222222212111111221222111211212221111111111", "positions_angstrom": [[7.672, 0.37, 10.225], [1.123, 8.017, 9.435], [9.155, 8.952, 14.412], [3.056, 2.138, 5.367], [9.836, 2.84, 7.66], [6.588, 8.017, 8.617], [8.194, 7.663, 14.166], [6.633, 6.939, 7.412], [2.701, 8.253, 9.353], [5.746, 5.693, 6.924], [8.814, 3.944, 11.988], [9.728, 3.36, 6.106], [9.901, 9.609, 10.28], [4.048, 9.885, 12.886], [7.892, 8.933, 8.462], [1.509, 10.28, 11.84], [4.562, 0.267, 6.534], [6.863, 2.815, 7.6], [8.011, 6.817, 11.099], [2.282, 0.296, 15.01], [4.377, 2.966, 12.538], [6.776, 7.312, 10.106], [1.737, 2.535, 6.201], [1.404, 1.349, 7.277], [3.181, 6.99, 6.78], [0.4, 6.643, 9.826], [0.522, 5.616, 8.609], [4.098, 9.515, 7.401], [8.129, 1.301, 11.49], [2.187, 4.93, 13.009], [2.936, 9.624, 8.553], [5.341, 8.984, 8.29], [10.031, 4.957, 6.231], [9.659, 0.956, 11.956], [1.696, 6.51, 6.379], [0.247, 0.33, 10.949], [3.346, 8.659, 10.774], [1.348, 5.963, 10.932], [3.284, 7.019, 8.415], [5.412, 4.876, 8.286], [3.179, 10.086, 11.59], [0.611, 1.421, 9.785], [8.458, 3.476, 13.48], [1.871, 3.975, 6.969], [2.497, 3.476, 10.844], [6.883, 3.196, 6.005], [1.473, 4.499, 11.587], [1.265, 1.581, 15.041], [3.531, 8.483, 6.278], [0.535, 4.142, 16.716], [0.426, 2.668, 5.245], [2.102, 6.276, 14.025], [5.512, 3.273, 8.4], [0.095, 1.511, 8.232], [9.387, 6.936, 10.246], [6.655, 7.906, 14.625], [10.442, 4.001, 11.774], [7.997, 7.706, 12.456], [6.562, 4.777, 5.876], [3.578, 0.996, 10.851], [8.194, 2.827, 10.967], [8.701, 10.035, 9.266], [9.449, 0.382, 8.135], [4.343, 6.039, 6.2], [8.344, 2.953, 5.397], [3.905, 2.591, 11.033], [5.11, 2.925, 9.953], [7.989, 5.276, 11.565], [0.892, 5.282, 7.071], [4.426, 1.811, 6.158], [4.299, 2.592, 7.581], [5.72, 2.302, 5.31], [7.666, 1.952, 21.976], [0.626, 2.939, 18.328], [2.413, 0.808, 22.396], [0.483, 8.335, 18.263], [4.165, 1.958, 21.976], [4.285, 9.527, 16.78], [7.053, 2.432, 14.447], [2.41, 6.062, 22.404], [0.662, 3.212, 20.397], [9.413, 8.501, 22.345], [1.058, 6.123, 15.26], [0.75, 9.409, 16.595], [4.134, 2.929, 18.288], [5.918, 0.808, 22.399], [7.699, 2.022, 16.29], [9.134, 7.35, 17.581], [4.085, 1.523, 16.81], [7.753, 3.214, 18.186], [6.05, 1.925, 18.356], [0.66, 5.737, 20.589], [4.16, 7.212, 21.973], [2.56, 0.234, 17.132], [9.413, 9.869, 20.867], [3.785, 3.803, 14.27], [7.657, 8.515, 18.269], [5.809, 4.4, 18.605], [9.627, 5.657, 16.578], [7.826, 4.706, 16.773], [9.41, 6.06, 22.406], [0.662, 1.954, 21.976], [5.914, 9.873, 20.87], [2.407, 1.677, 18.66], [5.912, 6.064, 22.403], [2.415, 9.285, 18.666], [5.905, 9.69, 18.781], [2.412, 4.308, 18.691], [7.665, 0.486, 20.578], [5.912, 3.25, 22.35], [9.414, 3.246, 22.359], [2.412, 9.875, 20.867], [2.41, 8.503, 22.339], [0.662, 8.463, 20.386], [7.663, 7.209, 21.976], [0.662, 0.49, 20.581], [9.412, 4.619, 20.884], [7.672, 3.209, 20.397], [5.909, 8.504, 22.345], [0.93, 6.51, 17.815], [4.164, 8.464, 20.387], [3.726, 6.649, 17.4], [2.287, 5.383, 16.855], [0.985, 1.631, 16.674], [6.162, 7.254, 17.906], [5.867, 0.488, 16.957], [2.072, 2.85, 14.53], [7.668, 8.458, 20.389], [4.162, 5.736, 20.59], [9.374, 1.903, 18.271], [4.166, 0.49, 20.583], [5.913, 4.624, 20.881], [2.415, 3.249, 22.351], [5.888, 0.78, 14.933], [9.452, 4.417, 18.77], [3.872, 4.036, 16.538], [0.661, 7.211, 21.973], [5.753, 3.857, 14.78], [4.386, 8.252, 18.292], [9.412, 0.803, 22.397], [9.434, 9.633, 18.737], [7.665, 5.736, 20.589], [2.41, 4.622, 20.88], [4.165, 3.212, 20.394], [9.387, 0.449, 16.599], [0.778, 9.304, 14.213], [10.355, 0.994, 14.55], [1.928, 7.684, 13.357], [3.505, 5.801, 14.789], [5.715, 5.522, 16.621], [7.143, 1.06, 12.742], [8.851, 6.345, 14.824], [7.538, 9.796, 16.769], [6.013, 9.692, 13.548]]}, "run_times": ["melt and quench of 2 cells with the learned potential PET-MAD, 64 runs (154 atoms): 2,004 to 4,438 s each on 4 vCPUs (AMD EPYC, Intel Xeon).", "r²SCAN relaxation, 128 runs (154 atoms): 98 to 738 s each on 16 vCPUs (AMD EPYC, Intel Xeon).", "HSE06 single point, 4 runs (154 atoms): 364 to 607 s each on 16 vCPUs (AMD EPYC)."]}